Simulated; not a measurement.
{"formula": "B4C", "space_group": "Cm", "property": "the gap and the moments in a hybrid functional", "method": {"name": "a hybrid functional, starting from the crystal as relaxed in r²SCAN", "program": "dft", "settings": {"hybrid": "r2SCANh"}, "run_in": "r²SCANh", "as_run": ["The DFT code calculated the crystal as relaxed in r²SCAN, with no atom moved, in r²SCANh, which has 10% exact exchange at every range, with the rest of exchange and correlation from r²SCAN."], "in_general": "Bands and any moments are made self-consistent in the hybrid from the ground state's magnetic order, with atoms held and without spin–orbit coupling. The less a crystal screens, the more exact exchange it needs. In our tests against 125 nonmagnetic solids' measured gaps, HSE06 was mostly nearer where PBE0 gave under 5 eV, which averaged 0.5 too wide. PBE0 was nearer above. Beyond 6.5 eV both fell short. The DFT code gives the levels and the moments, and our own scripts find the band edges among them.", "caveats": ["Real boron carbide has mostly B₁₁C icosahedra and C–B–C chains, and is rhombohedral because the C takes different places in different icosahedra. In this ordered monoclinic model it always takes the same."]}, "notes": ["The DFT code calculated the crystal as relaxed in r²SCAN, with no atom moved, in r²SCANh, which has 10% exact exchange at every range, with the rest of exchange and correlation from r²SCAN."], "values": {"band_gap_by_r²SCANh_in_eV": 3.8}, "structure": {"cell": {"a": 8.753, "b": 5.594, "c": 5.045, "beta": 118.8}, "sites": [["B", "2a", 0, 0, 0], ["B", "2a", 0.1852, 0, 0.6568], ["B", "2a", 0.3834, 0, 0.6312], ["B", "2a", 0.6939, 0, 0.8083], ["B", "4b", 0.0249, 0.1625, 0.324], ["B", "4b", 0.1327, 0.2568, 0.1185], ["B", "4b", 0.2509, 0.2543, 0.5141], ["B", "4b", 0.3566, 0.161, 0.304], ["C", "2a", 0.1965, 0, 0.9944], ["C", "2a", 0.5729, 0, 0.9232], ["C", "2a", 0.8177, 0, 0.701]], "relaxed_in": "r²SCAN", "starting_structure": "a calculated one from the Materials Project"}, "notes_on_the_results": {"notes": ["Band gap (r²SCANh): 3.80 eV, indirect, from the zone-boundary point k = (1, 0, 0) to the zone-boundary point k = (0, 0, 0.5). The least direct gap is 4.12 eV, at the zone-boundary point k = (0, 0, 0.5). r²SCAN's own gap is 3.22 eV, and its least direct gap is 3.48 eV. Here k is in the reciprocal axes of the conventional cell."]}, "run_times": {"this_calculation": ["r²SCANh single point with band energies (15 atoms, 60 k-points, bands at 4 k-points): 25 s on 16 vCPUs (AMD EPYC)."]}}